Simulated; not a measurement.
{"formula": "Zr2Co3Ni4", "space_group": "Fmmm", "property": "magnetocrystalline anisotropy and orbital moments", "method": {"name": "r²SCAN with spin–orbit coupling, in the projected form, by second variation, summed by tetrahedra, without the spins' canting", "program": "dft", "known_error": "On 20 ferromagnetic metals in our tests, given their measured structures and orders, it had the measured easy direction for 16 and the anisotropy constant within a factor of two for 10, but another order can reverse its sign. r²SCAN has no unique form for spins that can tilt. On 60 random magnets with small cells, in the DFT code but with smearing, older PAW data and coarser k-meshes, the spin–orbit part in its multicollinear form, which we trust less, differed from the projected form's by a median of 21%, and had the other sign for 6."}, "notes": ["The anisotropy field is 2K/M, the magnetic hardness is √(K/μ₀M²), and the bound on the energy product is for a coercivity as large as that field.", "The anisotropy is for 0 K, and includes the dipolar energy. We haven't tested the orbital moments against measurements.", "An element's sites are numbered as they come in the structure.", "The remaining notes are on the crystal's structure and ground state.", "r²SCAN puts the magnetic metals Cr, Fe and Co too low in energy beside many of their compounds, so one that has been made can seem unstable, most of all where that element is among its competing phases.", "r²SCAN can give a metal moments that are too large, or that the real one lacks, and can choose the wrong order."], "caution": "The crystal's structure or ground state is in some doubt; see the notes after the results.", "values": {"anisotropy_constant_MJ_per_m3": 1.01, "anisotropy_energy_meV_per_magnetic_atom": 0.24, "easy_axis": "c", "hard_axis": "a", "direction_is_clear_of_the_k_point_error": true, "anisotropy_field_T": 5.7, "magnetic_hardness_parameter": 2.54, "bound_on_the_energy_product_kJ_per_m3": 39, "spin_magnetisation_T": 0.44, "orbital_moments_μB": {"spins along c": {"Zr": -0.006, "Co1": 0.073, "Co2": 0.074, "Ni": 0.011}, "spins along b": {"Zr": -0.011, "Co1": 0.064, "Co2": 0.061, "Ni": 0.01}}}, "structure": {"cell": {"a": 4.593, "b": 8.238, "c": 12.201}, "sites": [["Zr", "8i", 0, 0, 0.3629], ["Co", "4a", 0, 0, 0], ["Co", "8e", 0.25, 0.25, 0], ["Ni", "16m", 0, 0.166, 0.1722]], "relaxed_in": "r²SCAN", "starting_structure": "a calculated one from the Alexandria database"}, "ground_state": {"method": "r²SCAN", "program": "dft", "energy_above_hull_meV_per_atom": 14, "magnetic_order": "ferromagnetic", "kind_of_order_is_decided_in_this_method": false}, "notes_on_the_results": {"notes": ["Spin–orbit coupling is added to the collinear state by second variation. In r²SCAN the spin moments within atomic spheres are Zr −0.17, Co1 1.49, Co2 1.69, Ni 0.16 μB.", "The easiest direction is c. Spins along b cost 0.243 meV per magnetic atom more, and along a, the hardest, 0.279. The barrier between the first two is K = 1.01 MJ/m³, to within about 0.05 from the k-points and how they are summed.", "In meV per magnetic atom, the energy along b less that along c is made of +0.248 from spin–orbit coupling in second variation with smearing, +0.022 from removing the smearing and −0.027 from the dipolar fields between the atoms (without a sample's shape). Half the change in each element's spin–orbit energy is Zr +0.024, Co +0.152, Ni +0.067. That splits what two elements cause together equally between them, and would add up to the first part if second order were exact.", "Orbital moments are means over a site's atoms, projected on orthogonalised (Löwdin) atomic orbitals, in second variation, and positive where parallel to the atom's spin.", "The dipolar part is summed over the spin density of the run without spin–orbit coupling. It leaves out each atom's field on itself, taking an atom to be all the points that lie nearest to it. With touching spheres as the atoms, it would be −0.025 meV per magnetic atom, in place of −0.027.", "In its projected form, r²SCAN sees the spin density only along the direction that is being tested, so a tilt of the spins away from that direction has no exchange field. Symmetry lets the spins cant when they lie along some of these directions. The projected form leaves out the energy of that canting, which can exceed the whole anisotropy, and reverse its sign.", "The finest k-mesh has 2,592 points. The directions' energies are summed on it by tetrahedra, which have no smearing but converge more slowly with the k-mesh. The density, the spin and orbital moments and the elements' shares have a Gaussian smearing of 0.1 eV. The PAW data and the cutoff, of 561 eV, are the defaults of the DFT code.", "The remaining notes are on the crystal's structure and ground state.", "The magnetic order is undecided, since the lowest states are too close to rank with confidence."]}, "run_times": {"this_property": ["r²SCAN single point (9 atoms, 324 k-points, spin-polarised): 35 s on 4 vCPUs (Intel Xeon).", "NumPy and SciPy, dipolar sum over the spin density: 5 s on 4 vCPUs (Intel Xeon).", "r²SCAN single point with force-theorem magnetic anisotropy, continued from the converged state (9 atoms, 324 k-points, 2,592-point k-mesh for the non-self-consistent bands, spin-polarised): 6.1 min on 4 vCPUs (Intel Xeon).", "Together these used 27 vCPU-minutes."]}}